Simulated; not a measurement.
{"material": "amorphous SiO₂/largely crystalline HfO₂ with an oxide layer of 75% La and 25% Al", "family": "dipole layers between amorphous silica and largely crystalline hafnia", "design": {"dopant": "La", "codopant": "Al", "share": 25}, "added_cations_1e14_per_cm2": {"Al": 1.81, "La": 5.44}, "method": "Learned potentials made this structure. NEP89 quenched the two films, and PET-MAD relaxed them, and then, with every mass set to 25 u, melted the middle of the stack at 5000 K, held it at 3200 K for 4.5 ps, cooled it to 1400 K in 9 ps and then to 100 K, and relaxed it. r²SCAN at 500 eV (PAW, Γ point, dipole correction) then relaxed it for up to 12 steps, towards 0.12 eV/Å. Atoms tagged 0 stayed where the potentials put them, and those tagged 2 moved as one body. The undoped stacks' and crystalline oxides' values were calculated beforehand in the DFT code, with the same PAW files. A threshold shift is the vacuum step of a blank, which is the same stack with a layer of HfO₂, less this stack's.", "check_against_measurements": "This method missed its check: for six elements, differences between mean shifts were 0.32 V off, where 0.25 was allowed and predicting no change gives 0.44. That supports a large change's direction, and not its size. The other quantities are unchecked. Measured with Al alone, in other stacks: +40 mV for each 10¹⁴/cm² (Suarez-Segovia et al., IEEE Electron Device Letters), and +0.12 V for 0.56 nm of its oxide (Zheng et al., IEEE Transactions on Electron Devices, 2022).", "limits": "There is no silicon channel, gate metal or fixed charge, and the layer was put at the interface by hand. The potentials have no explicit long-range electrostatics. PET-MAD's energies favour large dipoles more than r²SCAN's do, so it probably exaggerates differences between layers. The slab's free faces can set its gap. The melt's height is fixed by an assumed volume for each oxide, which the added thickness mostly repeats.", "note": "This is one small glass. Its step scatters from glass to glass by 0.6 to 1.2 V, depending on the layer, so only the mean of many is a prediction. A state's shares are as the DFT code divides it among the atoms, and another division would give other shares.", "zero_of_the_shifts": "The blank only adds HfO₂ to HfO₂, which should shift nothing, yet its vacuum step lies 0.26 ± 0.05 V from that of the stack with no layer, for an unknown cause. So the zero of these shifts is unsure by about that much, and those from the blank were mostly more negative than the measured ones.", "threshold_shift_of_all_cells_V": {"mean": -0.486, "standard_error": 0.073, "cells": 128, "mean_from_the_stack_with_no_layer": -0.221}, "r2SCAN": {"vacuum_step_hafnia_less_silica_eV": 0.442, "slab_gap_eV": 3.465, "highest_filled_state_shares": {"O": 0.95, "Si": 0.0, "Hf": 0.05, "La": 0.0, "Al": 0.0}, "lowest_empty_state_shares": {"O": 0.6, "Si": 0.37, "Hf": 0.0, "La": 0.03, "Al": 0.0}, "threshold_shift_V": -1.408, "largest_force_left_eV_per_angstrom": 0.159, "dopants": {"Al": {"effective_coordination_number": 3.98, "oxygen_bond_angstrom": 1.767, "share_of_its_oxygens_on_Si": 0.38, "share_of_its_oxygens_on_Hf": 0.62}, "La": {"effective_coordination_number": 4.62, "oxygen_bond_angstrom": 2.38, "share_of_its_oxygens_on_Si": 0.52, "share_of_its_oxygens_on_Hf": 0.48}}, "Si_O_Si_bridges": 43, "oxygens_on_one_Si": 10, "O_O_bonds": 0}, "HSE06_on_that_structure": {"vacuum_step_hafnia_less_silica_eV": 0.422, "slab_gap_eV": 4.393}, "structure_from_the_learned_potentials": {"cell_angstrom": [10.5, 10.5, 29.0], "elements": "O Si Si Si O O O Si O O O O O O O Si O O Si Si O O Si O O Si O O Si O Si O Si O Si O O O Si O O O O O Si Si O O O Si O O O O Si O O Si O O O O O Si O Si O Si Si Si O O O O Hf O O O Hf Hf O Hf O Hf Hf O O Hf O O O O Hf O O O O Hf Hf O O O Hf O O Hf O O O O Hf O Hf Hf O O Hf Hf Hf O O O O O O O O O Hf O O Hf Hf Hf Hf O O O O Hf O O O O O La La O La O O La La O O O O Al Al La O O O O", "tags": "00010101100101010011101101110001011110000001000010010101011110101100010112121211111222221212111212222222112122211212121121221211112122121122211111111111111111111111", "positions_angstrom": [[7.743, 0.365, 5.559], [9.655, 6.299, 8.178], [7.18, 1.645, 6.434], [8.507, 6.789, 11.099], [1.966, 5.513, 5.761], [2.85, 3.958, 9.77], [10.245, 7.582, 7.393], [2.544, 9.624, 10.371], [1.7, 0.465, 10.899], [6.762, 8.245, 5.364], [7.498, 1.3, 8.012], [9.814, 10.461, 10.033], [8.402, 5.485, 7.527], [8.973, 0.207, 12.471], [0.429, 5.288, 8.099], [9.657, 10.214, 13.905], [3.124, 0.401, 6.785], [3.268, 7.054, 7.523], [1.676, 8.417, 12.887], [3.811, 3.768, 11.158], [5.716, 8.627, 14.366], [9.973, 4.476, 5.808], [5.383, 6.357, 11.006], [4.891, 7.25, 12.252], [5.882, 6.712, 7.352], [2.36, 6.289, 14.796], [8.768, 8.352, 11.468], [7.303, 10.129, 10.154], [1.796, 0.036, 7.655], [5.55, 1.588, 6.235], [4.544, 6.226, 8.11], [1.739, 8.413, 11.271], [3.195, 3.532, 8.202], [9.412, 6.549, 9.731], [1.965, 3.57, 13.618], [0.406, 3.75, 13.224], [4.349, 2.323, 11.358], [1.057, 1.199, 8.55], [6.973, 10.341, 8.561], [4.412, 6.795, 5.225], [4.245, 4.676, 7.728], [9.366, 8.758, 5.373], [4.045, 2.17, 8.31], [5.058, 4.804, 11.276], [7.913, 9.271, 5.954], [8.308, 4.665, 6.13], [7.144, 5.593, 5.326], [2.264, 9.379, 8.701], [2.67, 4.282, 12.241], [2.872, 6.86, 5.946], [5.365, 10.351, 8.203], [4.593, 6.685, 9.646], [7.734, 9.245, 7.602], [3.988, 9.806, 10.975], [6.051, 6.814, 5.74], [10.47, 2.552, 10.551], [7.751, 3.126, 6.104], [8.683, 9.921, 11.039], [0.521, 9.331, 13.575], [3.152, 8.902, 13.513], [1.537, 6.876, 13.453], [1.903, 3.441, 7.19], [9.092, 5.664, 12.061], [0.908, 4.65, 6.667], [3.965, 6.669, 14.593], [4.482, 7.929, 13.655], [0.64, 10.018, 6.684], [0.274, 8.526, 6.193], [4.538, 0.976, 7.353], [0.47, 1.121, 10.055], [1.712, 7.989, 5.555], [8.614, 9.183, 14.626], [2.26, 4.678, 14.825], [2.068, 5.629, 21.954], [9.95, 1.866, 19.569], [10.041, 2.134, 21.747], [1.733, 7.064, 16.028], [2.069, 9.13, 21.956], [4.399, 2.082, 19.622], [4.405, 5.637, 19.678], [8.86, 7.665, 19.35], [9.922, 5.836, 19.625], [9.36, 0.382, 17.85], [3.534, 9.128, 23.354], [6.199, 0.386, 22.252], [7.314, 2.137, 21.955], [4.786, 5.635, 21.77], [6.199, 7.383, 22.252], [4.297, 1.012, 15.634], [4.829, 0.382, 23.727], [3.523, 8.793, 17.754], [7.644, 3.886, 23.771], [10.127, 9.302, 19.528], [5.818, 3.888, 20.025], [0.426, 3.857, 19.97], [7.311, 9.135, 21.957], [3.221, 3.886, 19.994], [3.534, 2.128, 23.354], [8.791, 2.134, 23.335], [10.083, 7.384, 23.702], [7.643, 0.386, 23.77], [10.04, 5.633, 21.747], [3.533, 5.629, 23.352], [4.786, 9.134, 21.771], [0.772, 7.418, 20.054], [6.046, 1.956, 15.758], [2.386, 7.378, 23.77], [8.246, 5.302, 18.666], [2.386, 3.879, 23.77], [4.83, 7.38, 23.727], [0.954, 0.379, 22.235], [0.683, 8.859, 17.826], [2.077, 7.408, 18.186], [0.954, 3.879, 22.232], [5.769, 3.824, 16.635], [2.386, 0.378, 23.775], [6.868, 3.836, 18.311], [8.791, 5.633, 23.334], [1.874, 3.934, 18.418], [3.055, 5.539, 18.055], [10.084, 3.88, 23.703], [5.745, 5.772, 18.116], [10.082, 0.383, 23.702], [4.83, 3.882, 23.728], [5.896, 7.274, 20.188], [4.787, 2.136, 21.771], [5.88, 0.453, 20.177], [5.824, 1.898, 18.102], [4.586, 9.127, 19.598], [3.39, 7.407, 19.841], [2.069, 2.127, 21.956], [7.095, 7.239, 18.5], [0.954, 7.38, 22.232], [8.79, 9.133, 23.335], [7.269, 0.456, 18.57], [7.313, 5.634, 21.955], [8.145, 2.483, 19.076], [8.662, 0.149, 20.084], [7.644, 7.383, 23.769], [6.199, 3.884, 22.253], [10.039, 9.133, 21.747], [2.549, 2.136, 13.841], [0.798, 0.403, 20.076], [0.36, 2.438, 17.642], [8.54, 5.399, 14.96], [4.292, 0.778, 12.947], [2.652, 0.368, 17.075], [6.373, 3.497, 14.227], [0.492, 4.649, 11.024], [8.217, 2.624, 16.2], [9.984, 0.96, 14.907], [8.581, 3.358, 13.89], [6.206, 5.573, 15.375], [7.524, 7.357, 16.559], [0.504, 5.713, 17.981], [6.308, 9.117, 18.479], [3.11, 2.45, 17.957], [9.595, 1.595, 16.578], [6.939, 9.807, 14.957], [9.64, 7.088, 15.858], [6.948, 6.597, 10.76], [6.531, 0.769, 14.031], [6.972, 0.174, 16.489], [3.476, 0.317, 19.394]]}, "structure_after_r2SCAN": {"cell_angstrom": [10.5, 10.5, 29.0], "elements": "O Si Si Si O O O Si O O O O O O O Si O O Si Si O O Si O O Si O O Si O Si O Si O Si O O O Si O O O O O Si Si O O O Si O O O O Si O O Si O O O O O Si O Si O Si Si Si O O O O Hf O O O Hf Hf O Hf O Hf Hf O O Hf O O O O Hf O O O O Hf Hf O O O Hf O O Hf O O O O Hf O Hf Hf O O Hf Hf Hf O O O O O O O O O Hf O O Hf Hf Hf Hf O O O O Hf O O O O O La La O La O O La La O O O O Al Al La O O O O", "tags": "00010101100101010011101101110001011110000001000010010101011110101100010112121211111222221212111212222222112122211212121121221211112122121122211111111111111111111111", "positions_angstrom": [[7.743, 0.365, 5.559], [9.655, 6.299, 8.178], [7.18, 1.645, 6.434], [8.449, 6.693, 11.097], [1.966, 5.513, 5.761], [2.784, 3.902, 9.749], [10.245, 7.582, 7.393], [2.459, 9.413, 10.341], [1.652, 0.265, 10.897], [6.762, 8.245, 5.364], [7.498, 1.3, 8.012], [9.786, 10.343, 9.996], [8.402, 5.485, 7.527], [8.985, -0.002, 12.492], [0.429, 5.288, 8.099], [9.556, 9.637, 13.822], [3.124, 0.401, 6.785], [3.268, 7.054, 7.523], [1.52, 7.93, 12.66], [3.725, 3.476, 11.094], [5.441, 8.131, 14.372], [9.973, 4.476, 5.808], [5.307, 6.098, 11.025], [4.673, 6.889, 12.261], [5.882, 6.712, 7.352], [2.06, 5.791, 14.563], [8.553, 8.275, 11.354], [7.267, 10.18, 10.152], [1.796, 0.036, 7.655], [5.55, 1.588, 6.235], [4.544, 6.226, 8.11], [1.619, 8.124, 11.057], [3.195, 3.532, 8.202], [9.313, 6.505, 9.702], [1.724, 3.077, 13.533], [0.197, 3.439, 13.136], [4.279, 2.029, 11.082], [1.057, 1.199, 8.55], [6.973, 10.341, 8.561], [4.412, 6.795, 5.225], [4.245, 4.676, 7.728], [9.366, 8.758, 5.373], [4.045, 2.17, 8.31], [4.939, 4.548, 11.242], [7.913, 9.271, 5.954], [8.308, 4.665, 6.13], [7.144, 5.593, 5.326], [2.264, 9.379, 8.701], [2.56, 3.769, 12.216], [2.872, 6.86, 5.946], [5.365, 10.351, 8.203], [4.62, 6.575, 9.659], [7.734, 9.245, 7.602], [3.909, 9.454, 10.934], [6.051, 6.814, 5.74], [10.41, 2.415, 10.562], [7.751, 3.126, 6.104], [8.636, 9.841, 11.005], [0.241, 8.64, 13.303], [2.883, 8.522, 13.413], [1.515, 6.323, 13.045], [1.903, 3.441, 7.19], [9.219, 5.715, 12.068], [0.908, 4.65, 6.667], [3.625, 6.297, 14.554], [4.189, 7.547, 13.648], [0.64, 10.018, 6.684], [0.274, 8.526, 6.193], [4.538, 0.976, 7.353], [0.451, 1.006, 10.055], [1.712, 7.989, 5.555], [8.363, 8.688, 14.394], [2.118, 4.186, 14.702], [1.278, 5.035, 21.622], [9.294, 1.269, 19.276], [9.252, 1.54, 21.416], [1.174, 6.526, 15.644], [1.279, 8.536, 21.625], [3.676, 1.532, 19.268], [3.654, 5.102, 19.358], [8.074, 7.09, 19.12], [9.235, 5.278, 19.313], [8.818, -0.242, 17.634], [2.745, 8.534, 23.023], [5.409, -0.208, 21.921], [6.524, 1.543, 21.623], [3.997, 5.041, 21.438], [5.409, 6.79, 21.921], [4.093, 0.518, 15.206], [4.04, -0.212, 23.395], [2.724, 8.31, 17.368], [6.855, 3.292, 23.439], [9.363, 8.702, 19.168], [5.033, 3.298, 19.777], [-0.301, 3.288, 19.656], [6.522, 8.541, 21.626], [2.465, 3.297, 19.658], [2.745, 1.534, 23.023], [8.002, 1.54, 23.003], [9.294, 6.79, 23.37], [6.854, -0.207, 23.438], [9.25, 5.039, 21.416], [2.744, 5.035, 23.02], [3.996, 8.54, 21.44], [0.049, 6.844, 19.716], [5.866, 1.42, 15.392], [1.597, 6.784, 23.439], [7.505, 4.748, 18.516], [1.597, 3.285, 23.438], [4.04, 6.786, 23.396], [0.165, -0.215, 21.904], [-0.289, 7.978, 17.409], [1.374, 6.881, 17.831], [0.165, 3.285, 21.901], [5.825, 3.265, 16.247], [1.596, -0.216, 23.444], [6.191, 3.303, 18.162], [8.002, 5.039, 23.003], [1.175, 3.368, 18.09], [2.306, 5.024, 17.756], [9.295, 3.286, 23.372], [5.003, 5.138, 17.808], [9.292, -0.21, 23.371], [4.04, 3.288, 23.397], [5.13, 6.698, 19.839], [3.998, 1.542, 21.44], [5.119, -0.14, 19.828], [5.17, 1.38, 17.788], [3.833, 8.601, 19.218], [2.654, 6.896, 19.483], [1.28, 1.534, 21.625], [6.363, 6.649, 18.183], [0.164, 6.786, 21.901], [8.001, 8.539, 23.003], [6.571, -0.105, 18.303], [6.524, 5.04, 21.624], [7.55, 1.898, 18.557], [7.914, -0.396, 19.793], [6.855, 6.789, 23.438], [5.409, 3.29, 21.922], [9.25, 8.54, 21.416], [2.153, 1.594, 13.781], [0.065, -0.239, 19.776], [-0.172, 1.817, 17.403], [8.047, 4.754, 14.485], [4.148, 0.489, 12.729], [2.258, 0.029, 16.414], [5.956, 2.798, 13.779], [0.472, 4.558, 11.071], [8.074, 1.758, 15.43], [10.187, 0.064, 14.987], [8.272, 2.772, 13.425], [5.835, 4.98, 14.901], [6.992, 6.633, 16.274], [-0.242, 5.072, 17.607], [5.568, 8.541, 18.089], [2.551, 2.024, 17.496], [9.262, 0.851, 16.323], [6.702, 9.283, 14.713], [9.163, 6.452, 15.632], [6.898, 6.283, 10.92], [6.336, 0.158, 13.686], [6.613, -0.362, 16.235], [2.753, -0.189, 18.946]]}, "run_times": ["melt and quench of 2 cells with the learned potential PET-MAD, 64 runs (164 atoms): 2,437 to 4,564 s each on 4 vCPUs (AMD EPYC, Intel Xeon).", "r²SCAN relaxation, 128 runs (164 atoms): 139 to 1,220 s each on 16 vCPUs (AMD EPYC, Intel Xeon).", "HSE06 single point, 4 runs (164 atoms): 522 to 1,167 s each on 16 vCPUs (AMD EPYC, Intel Xeon)."]}